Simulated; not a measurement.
{"formula": "ZnAl4S7", "space_group": "Pmn2_1", "property": "phonon spectrum", "method": {"name": "harmonic phonons by finite displacements in r²SCAN+rVV10", "program": "The DFT code for the forces and phonopy 4.13 for the dynamical matrices, with our own scripts for the force constants, their interpolation and the sums", "known_error": "In our tests of r²SCAN on insulators without moments, the highest optical frequency at Γ, without any longitudinal shift, was typically 1.3% from the measured one (91 crystals) and the entropy at 298 K 1.2% (62), with nine in ten within about 6 and 4%, but one soft polar mode was 30% too low. Those tests had phonopy's usual interpolation, and not this one, which hasn't been tested against measurement. It's least sure for the softest sound waves, which it can make too stiff or too soft, and so for the displacements, above all in layers, chains or molecules."}, "notes": ["The force constants are from frozen waves at 8 distinct wavevectors, on a superlattice that is at least 12 Å across.", "The LO–TO splitting is from Born charges and ε∞ found by perturbation theory with r²SCAN.", "The optical frequencies at Γ are without the shift of the longitudinal modes.", "The sums over the modes are given whether or not the crystal survives to each temperature, and leave out anharmonicity and thermal expansion.", "An instability between the calculated wavevectors could be missed, as could a weak one to a uniform strain.", "The Debye temperature is that of a Debye spectrum with the same mean frequency, and can lie far from the usual one, which rests on the sound waves.", "Wavevectors q are in the reciprocal axes of the conventional cell.", "The remaining notes are on the crystal's structure and ground state.", "The gap in r²SCAN+rVV10 is typically 20 to 30% too narrow, by our tests."], "structure": {"cell": {"a": 14.886, "b": 6.386, "c": 6.079}, "sites": [["Zn", "2a", 0, 0.2528, 0], ["Al", "4b", 0.1247, 0.3486, 0.4617], ["Al", "4b", 0.2431, 0.8255, 0.4611], ["S", "2a", 0, 0.166, 0.3577], ["S", "4b", 0.1219, 0.6708, 0.3404], ["S", "4b", 0.1299, 0.3292, 0.8344], ["S", "4b", 0.2473, 0.1646, 0.3388]], "relaxed_in": "r²SCAN+rVV10", "starting_structure": "a calculated one from the Materials Project"}, "values": {"has_imaginary_modes": false, "highest_frequency_cm-1": 554, "optical_frequencies_at_gamma_cm-1": [43, 59, 61, 69, 70, 72, 86, 90, 98, 106, 108, 116, 117, 120, 122, 133, 133, 142, 144, 150, 170, 172, 175, 175, 184, 184, 186, 199, 200, 203, 209, 213, 223, 261, 283, 304, 333, 334, 344, 346, 348, 350, 361, 363, 364, 404, 406, 406, 408, 411, 411, 414, 418, 423, 427, 427, 428, 431, 450, 453, 458, 491, 495, 498, 499, 499, 500, 505, 535], "highest_longitudinal_frequency_at_gamma_cm-1": 554, "frequencies_at_zone_boundary_cm-1": {"q = (1/2, 0, 0)": [25, 25, 35, 35, 52, 52, 67, 67, 85, 85, 96, 96, 107, 107, 111, 111, 121, 121, 133, 133, 147, 147, 154, 154, 174, 174, 185, 185, 187, 187, 193, 193, 210, 210, 217, 217, 270, 270, 318, 318, 341, 341, 348, 348, 355, 355, 365, 365, 406, 406, 406, 406, 414, 414, 416, 416, 427, 427, 429, 429, 449, 449, 458, 458, 494, 494, 496, 496, 503, 503, 535, 535], "q = (1/2, 1/2, 0)": [51, 51, 57, 57, 67, 67, 80, 80, 98, 98, 99, 99, 108, 108, 122, 122, 126, 126, 132, 132, 138, 138, 145, 145, 158, 158, 177, 177, 184, 184, 192, 192, 196, 196, 238, 238, 262, 262, 314, 314, 339, 339, 344, 344, 355, 355, 364, 364, 405, 405, 409, 409, 416, 416, 418, 418, 425, 425, 429, 429, 436, 436, 464, 464, 494, 494, 506, 506, 513, 513, 539, 539], "q = (0, 0, 1/2)": [51, 51, 65, 65, 74, 74, 82, 82, 91, 91, 93, 93, 107, 107, 124, 124, 133, 133, 135, 135, 142, 142, 148, 148, 154, 154, 162, 162, 175, 175, 199, 199, 201, 201, 249, 249, 273, 273, 307, 307, 332, 332, 346, 346, 368, 368, 383, 383, 404, 404, 404, 404, 414, 414, 423, 423, 430, 430, 447, 447, 451, 451, 467, 467, 493, 493, 499, 499, 506, 506, 517, 517], "q = (0, 1/2, 0)": [52, 54, 54, 55, 60, 61, 71, 91, 95, 97, 103, 107, 110, 113, 117, 117, 118, 125, 130, 134, 136, 144, 148, 149, 152, 167, 169, 179, 184, 186, 193, 193, 195, 196, 237, 241, 250, 271, 304, 332, 332, 337, 341, 348, 354, 355, 364, 364, 405, 405, 409, 410, 414, 416, 416, 420, 424, 426, 427, 428, 435, 446, 455, 468, 490, 502, 503, 505, 512, 516, 527, 548], "q = (1/2, 0, 1/2)": [52, 52, 67, 67, 78, 78, 85, 85, 89, 89, 93, 93, 103, 103, 123, 123, 131, 131, 134, 134, 140, 140, 151, 151, 153, 153, 164, 164, 176, 176, 198, 198, 200, 200, 250, 250, 272, 272, 311, 311, 326, 326, 349, 349, 369, 369, 383, 383, 402, 402, 406, 406, 414, 414, 419, 419, 434, 434, 445, 445, 453, 453, 465, 465, 496, 496, 498, 498, 506, 506, 517, 517], "q = (1/2, 1/2, 1/2)": [56, 56, 74, 74, 83, 83, 100, 100, 102, 102, 106, 106, 111, 111, 127, 127, 130, 130, 140, 140, 144, 144, 147, 147, 155, 155, 160, 160, 169, 169, 175, 175, 184, 184, 253, 253, 288, 288, 300, 300, 323, 323, 342, 342, 370, 370, 382, 382, 400, 400, 403, 403, 416, 416, 422, 422, 434, 434, 442, 442, 453, 453, 458, 458, 504, 504, 510, 510, 514, 514, 520, 520], "q = (0, 1/2, 1/2)": [57, 57, 71, 71, 84, 84, 97, 97, 104, 104, 106, 106, 110, 110, 129, 129, 131, 131, 136, 136, 144, 144, 147, 147, 156, 156, 159, 159, 169, 169, 175, 175, 185, 185, 256, 256, 285, 285, 299, 299, 325, 325, 341, 341, 370, 370, 381, 381, 402, 402, 402, 402, 416, 416, 422, 422, 434, 434, 446, 446, 448, 448, 461, 461, 502, 502, 512, 512, 514, 514, 520, 520]}, "dispersion_cm-1": {"(ζ, 0, 0)": {"ζ = 0": [0, 0, 0, 43, 59, 61, 69, 70, 72, 86, 90, 98, 106, 108, 117, 118, 120, 122, 133, 133, 143, 144, 150, 170, 172, 175, 175, 184, 184, 186, 200, 200, 203, 209, 213, 223, 261, 284, 304, 333, 334, 344, 346, 348, 350, 361, 363, 366, 404, 406, 406, 409, 411, 414, 418, 419, 423, 427, 428, 431, 450, 453, 453, 458, 491, 495, 498, 499, 500, 505, 535, 535], "ζ = 1/4*": [12, 17, 28, 37, 50, 63, 66, 71, 78, 87, 91, 98, 102, 111, 112, 119, 120, 120, 132, 134, 144, 146, 151, 162, 174, 175, 181, 183, 186, 187, 195, 198, 208, 209, 214, 221, 263, 279, 309, 327, 338, 343, 346, 349, 351, 359, 364, 366, 404, 406, 406, 408, 412, 415, 417, 418, 425, 428, 428, 431, 449, 451, 456, 458, 492, 496, 497, 497, 502, 505, 535, 535], "ζ = 1/2": [25, 25, 35, 35, 52, 52, 67, 67, 85, 85, 96, 96, 107, 107, 111, 111, 121, 121, 133, 133, 147, 147, 154, 154, 174, 174, 185, 185, 187, 187, 193, 193, 210, 210, 217, 217, 270, 270, 318, 318, 341, 341, 348, 348, 355, 355, 365, 365, 406, 406, 406, 406, 414, 414, 416, 416, 427, 427, 429, 429, 449, 449, 458, 458, 494, 494, 496, 496, 503, 503, 535, 535]}, "(0, ζ, 0)": {"ζ = 0": [0, 0, 0, 43, 59, 61, 69, 70, 72, 86, 90, 98, 106, 108, 116, 117, 120, 122, 133, 133, 142, 146, 150, 170, 172, 175, 175, 184, 184, 186, 199, 202, 203, 209, 213, 223, 261, 283, 304, 334, 334, 344, 346, 348, 350, 362, 363, 364, 406, 406, 408, 409, 411, 411, 414, 418, 423, 427, 427, 429, 431, 453, 458, 476, 491, 495, 498, 499, 499, 500, 525, 554], "ζ = 1/4*": [29, 34, 53, 59, 61, 69, 70, 74, 83, 94, 94, 100, 106, 110, 115, 119, 124, 126, 129, 135, 137, 141, 144, 160, 164, 167, 179, 179, 183, 185, 193, 196, 201, 205, 225, 236, 254, 279, 304, 331, 332, 341, 344, 348, 352, 359, 363, 365, 405, 405, 409, 409, 413, 414, 416, 417, 425, 426, 428, 428, 435, 451, 454, 471, 489, 496, 499, 503, 505, 517, 522, 550], "ζ = 1/2": [52, 54, 54, 55, 60, 61, 71, 91, 95, 97, 103, 107, 110, 113, 117, 117, 118, 125, 130, 134, 136, 144, 148, 149, 152, 167, 169, 179, 184, 186, 193, 193, 195, 196, 237, 241, 250, 271, 304, 332, 332, 337, 341, 348, 354, 355, 364, 364, 405, 405, 409, 410, 414, 416, 416, 420, 424, 426, 427, 428, 435, 446, 455, 468, 490, 502, 503, 505, 512, 516, 527, 548]}, "(0, 0, ζ)": {"ζ = 0": [0, 0, 0, 43, 60, 61, 69, 70, 72, 88, 90, 98, 106, 108, 116, 120, 120, 122, 133, 135, 142, 144, 150, 170, 175, 175, 176, 184, 184, 186, 199, 200, 203, 209, 213, 223, 261, 283, 304, 333, 334, 345, 346, 348, 354, 361, 363, 364, 404, 406, 408, 411, 411, 412, 418, 419, 427, 427, 428, 431, 449, 450, 458, 475, 491, 495, 498, 499, 499, 505, 520, 535], "ζ = 1/4*": [33, 38, 57, 60, 69, 70, 77, 80, 80, 87, 92, 99, 103, 104, 109, 121, 126, 126, 130, 135, 138, 144, 149, 159, 164, 168, 169, 175, 178, 182, 199, 199, 201, 203, 220, 242, 267, 298, 315, 316, 324, 336, 337, 343, 363, 370, 373, 379, 405, 406, 406, 408, 414, 417, 419, 423, 423, 431, 436, 440, 447, 453, 457, 474, 492, 495, 496, 503, 503, 504, 518, 525], "ζ = 1/2": [51, 51, 65, 65, 74, 74, 82, 82, 91, 91, 93, 93, 107, 107, 124, 124, 133, 133, 135, 135, 142, 142, 148, 148, 154, 154, 162, 162, 175, 175, 199, 199, 201, 201, 249, 249, 273, 273, 307, 307, 332, 332, 346, 346, 368, 368, 383, 383, 404, 404, 404, 404, 414, 414, 423, 423, 430, 430, 447, 447, 451, 451, 467, 467, 493, 493, 499, 499, 506, 506, 517, 517]}}, "density_of_states": {"bin_width_cm-1": 40, "percent_of_modes": [1, 8, 13, 13, 12, 2, 3, 3, 7, 5, 16, 6, 9, 2]}, "mean_frequency_cm-1": 273, "mean_frequency_by_element_cm-1": {"Zn": 147, "Al": 332, "S": 257}, "debye_temperature_of_the_mean_frequency_K": 523, "widest_gap_cm-1": 17, "branch_groups": [{"branches": 48, "range_cm-1": [0, 383], "kinetic_energy_percent": {"S": 65, "Al": 23, "Zn": 12}}, {"branches": 16, "range_cm-1": [400, 476], "kinetic_energy_percent": {"Al": 52, "S": 47}}, {"branches": 8, "range_cm-1": [489, 554], "kinetic_energy_percent": {"Al": 61, "S": 39}}], "zero_point_energy_meV_per_atom": 50.7, "vibrational_free_energy_meV_per_atom": {"50 K": 50, "100 K": 48, "200 K": 34, "298 K": 12, "600 K": -94, "1000 K": -293}, "vibrational_entropy_J_per_K_mol_atoms": {"50 K": 2.5, "100 K": 7.8, "200 K": 17.6, "298 K": 25.4, "600 K": 41.2, "1000 K": 53.6}, "isochoric_heat_capacity_J_per_K_mol_atoms": {"50 K": 4.9, "100 K": 10.6, "200 K": 17.8, "298 K": 21.0, "600 K": 23.8, "1000 K": 24.5}, "isochoric_specific_heat_at_298_K_J_per_g_K": 0.634, "mean_on_site_force_constant_N_per_m": {"Zn": 133, "Al": 212, "S": 164}, "rms_displacement_along_one_axis_at_298_K_Å": {"Zn": 0.134, "Al": 0.101, "S": 0.113}, "rms_displacement_along_one_axis_at_0_K_Å": {"Zn": 0.053, "Al": 0.053, "S": 0.056}, "rms_displacement_by_axis_at_298_K_Å": {"Zn": {"a": 0.11, "b": 0.175, "c": 0.106}, "Al": {"a": 0.102, "b": 0.104, "c": 0.097}, "S": {"a": 0.109, "b": 0.122, "c": 0.109}}}, "ground_state": {"method": "r²SCAN+rVV10", "program": "dft", "energy_above_hull_meV_per_atom": 102, "magnetic_order": "none"}, "notes_on_the_results": {"notes": ["For the interpolation, each force constant, apart from the dipoles' part, which is summed by Ewald's method, is shared among its pair's periodic images, with weights that fall as the seventh power of their distance, and the shares are then adjusted to meet Born and Huang's conditions of rotational invariance and zero stress. That leaves the modes at the superlattice's own wavevectors as they were calculated.", "The zone's boundary is listed only where a wave doubles the cell. The softest mode there has 58% of its kinetic energy on S, 27% on Al and 15% on Zn, and moves the atoms mostly along b.", "The dispersion's lines are in the reciprocal axes of the conventional cell, and run from Γ up to the wave that doubles the primitive cell. A point with * is interpolated, which is least sure for the lowest branches, and can make a real mode imaginary, or an imaginary one real. At ζ = 0 the longitudinal modes have their shift for that direction."]}, "run_times": {"this_property": ["r²SCAN+rVV10 single point (24 atoms, 32 k-points): 20 s on 4 vCPUs (AMD EPYC).", "r²SCAN+rVV10 single point, 169 runs: from 6 s (24 atoms, 32 k-points) to 70 s (48 atoms, 16 k-points) on 16 vCPUs, summing to 63 min.", "r²SCAN DFPT permittivity and Born charges with their ground state (24 atoms, 18 k-points, further k-points of its own for the field's response): 22 s on 16 vCPUs (AMD EPYC).", "phonopy, phonon spectrum and thermal properties from given force constants (24 atoms): 5 s on 4 vCPUs (AMD EPYC).", "phonopy, phonon spectrum and thermal properties from given force constants (24 atoms): 36 s on 1 vCPU (Intel Xeon).", "phonopy, phonon density of states from given force constants (24 atoms): 6 s on 1 vCPU (Intel Xeon).", "phonopy, phonon dispersion from given force constants (24 atoms): 1 s on 1 vCPU (Intel Xeon).", "Together these used 17 vCPU-hours."]}}